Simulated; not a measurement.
{"formula": "NaCd2GaF8", "space_group": "Cmmm", "property": "electric field gradients and quadrupole couplings", "method": {"name": "r²SCAN", "program": "dft", "known_error": "In our tests on 74 crystals, 83 quadrupole couplings of various elements lay typically 10% from the measured ones, and within 25% four times in five, though small ones can be far off."}, "notes": ["The gradients are for atoms at rest. Vzz is the tensor's principal value of largest size. A coupling is the size of eQVzz/h, for the isotope's tabulated quadrupole moment Q (Stone, IAEA, INDC(NDS)-0833, 2021). A site's number counts its element's sites in the structure's order.", "The remaining notes are on the crystal's structure and ground state.", "The gap of a halide in r²SCAN is typically 25 to 35% too narrow, by our tests."], "caution": "Some of these results are doubtful; see the notes after them.", "values": {"sites": {"Na": {"Vzz_1e21_V_per_m2": -2.0, "asymmetry": 0.76, "isotope": "23Na", "quadrupole_coupling_size_MHz": 5.03, "highest_NQR_line_MHz": 2.75}, "Cd": {"Vzz_1e21_V_per_m2": -3.87, "asymmetry": 0.25}, "Ga": {"Vzz_1e21_V_per_m2": 3.65, "asymmetry": 0.44, "Vzz_axis": "along a (towards a neighbouring F)", "isotope": "69Ga", "quadrupole_coupling_size_MHz": 15.1, "highest_NQR_line_MHz": 7.79}, "F1": {"Vzz_1e21_V_per_m2": 5.28, "asymmetry": 0.97}, "F2": {"Vzz_1e21_V_per_m2": 9.56, "asymmetry": 0.81}, "F3": {"Vzz_1e21_V_per_m2": 10.8, "asymmetry": 0.31}}}, "structure": {"cell": {"a": 6.97, "b": 6.99, "c": 6.802}, "sites": [["Na", "2a", 0, 0, 0], ["Cd", "4l", 0, 0.5, 0.2521], ["Ga", "2d", 0, 0, 0.5], ["F", "4g", 0.3069, 0, 0], ["F", "4h", 0.2785, 0, 0.5], ["F", "8n", 0, 0.1833, 0.2971]], "relaxed_in": "r²SCAN", "starting_structure": "a calculated one from the Alexandria database"}, "ground_state": {"method": "r²SCAN", "program": "dft", "energy_above_hull_meV_per_atom": 32, "magnetic_order": "none"}, "notes_on_the_results": {"notes": ["By Löwdin's projections, Ga's p orbital along the axis of Vzz holds 0.37 electrons, and the two across it 0.37 each on average. These counts move charge from anions to cations, so they compare only between sites with like neighbours, and to about 0.03 electron. In our tests an imbalance of under 0.2 electron followed the gradient poorly.", "Where the asymmetry is near 1, Vzz's sign and axis say little."]}, "run_times": {"this_property": ["r²SCAN single point with electric field gradients (12 atoms, 256 k-points): 27 s on 4 vCPUs (Intel Xeon).", "r²SCAN single point (12 atoms, 256 k-points): 17 s on 4 vCPUs (Intel Xeon).", "Together these used 2.9 vCPU-minutes."]}}